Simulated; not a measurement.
{"formula": "HoPS", "space_group": "Pnma", "property": "elastic stiffness", "method": {"name": "r²SCAN, from the stresses under strains of about 1% with the atoms relaxed, at 0 K", "program": "our DFT code", "known_error": "In our tests of r²SCAN on semiconductors and insulators without moments, the bulk modulus was typically 6% from the measured one (167 crystals), and the shear modulus 4%, mostly too high (57)."}, "notes": ["The constants are the independent ones, in Voigt's notation, with x along a and y in the plane of a and b.", "The first three moduli are a polycrystal's, as Hill's means of Reuss's and Voigt's bounds, and they give the sound speeds and the Debye temperature. The hydrostatic bulk modulus is a single crystal's, in the limit of zero pressure. The minimum conductivity is Cahill's estimate of what vibrations alone would carry in the same solid fully disordered, at high temperature, and isn't the crystal's.", "An elastically stable crystal can still have unstable vibrations.", "With 4f held in the core, any softening from those electrons' order or their response to a strain is left out. In our tests on 19 such crystals of trivalent lanthanides, eight of them elements, the bulk modulus was typically 4% from the measured one.", "The remaining notes are on the crystal's structure and ground state.", "Ho is calculated as trivalent, with its 4f electrons held in the core, so their moment and levels are left out. Its PAW file is pslibrary's, regenerated with an added f projector that was set by agreement with VASP."], "caution": "The crystal's structure or ground state is in some doubt; see the notes after the results.", "values": {"bulk_modulus_GPa": 89.7, "shear_modulus_GPa": 59.1, "young_modulus_GPa": 145, "poisson_ratio": 0.23, "elastically_stable": true, "elastic_constants_GPa": {"C11": 196, "C12": 15.7, "C13": 51.5, "C22": 222, "C23": 41.8, "C33": 172, "C44": 47.3, "C55": 48.0, "C66": 51.2}, "density_g_per_cm3": 6.45, "hydrostatic_bulk_modulus_GPa": 89.7, "bulk_modulus_bounds_GPa": [89.7, 89.7], "shear_modulus_bounds_GPa": [56.9, 61.3], "universal_anisotropy_index": 0.38, "bulk_over_shear_modulus": 1.52, "young_moduli_along_x_y_z_GPa": [180, 211, 152], "linear_compressibilities_along_x_y_z_per_TPa": [3.83, 3.53, 3.8], "longitudinal_sound_speed_km_per_s": 5.11, "transverse_sound_speed_km_per_s": 3.03, "mean_sound_speed_km_per_s": 3.35, "debye_temperature_K": 371, "minimum_lattice_thermal_conductivity_W_per_m_K": 0.86}, "structure": {"cell": {"a": 5.332, "b": 5.298, "c": 16.621}, "sites": [["Ho", "4c", 0.0126, 0.25, 0.1465], ["Ho", "4c", 0.4853, 0.25, 0.8619], ["P", "8d", 0.2066, 0.5372, 0.9973], ["S", "4c", 0.0091, 0.25, 0.3158], ["S", "4c", 0.4866, 0.25, 0.689]], "relaxed_in": "r²SCAN", "starting_structure": "a calculated one from the Materials Project"}, "ground_state": {"method": "r²SCAN", "program": "our DFT code", "energy_above_hull_meV_per_atom": 0, "magnetic_order_without_4f_moments": "none"}, "notes_on_the_results": {"notes": ["The remaining notes are on the crystal's structure and ground state.", "In r²SCAN, a gap as narrow as this crystal's is often half the real one, or less."]}, "run_times": {"this_property": ["Our DFT code, r²SCAN relaxation in a fixed cell for the elastic constants, 7 runs (24 atoms, 120 k-points): from 17 s (1 step) to 51 s (5 steps) on 16 vCPUs (AMD EPYC), summing to 4.4 min."]}}